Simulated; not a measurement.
{"compound": "Fe(C10H16N)2", "formula": "C20H32FeN2", "g_per_mol": 356.3, "ligands_with_charges_guessed_from_their_bond_lengths": {"C10H16N": "CC(C)(C)NCc1ccc[cH-]1, bound by 5 C"}, "crystal": "The start is a measured structure (at 115 K, Dwadnia et al., 2013, doi:10.1021/om400317s; COD 4081498). As it's used here, it's in P2_1 and is made of molecules, with 2 C20H32FeN2 in a primitive cell.", "method": "Plane-wave PAW DFT in VASP 6.6.1, at 520 eV, without spin–orbit coupling. rev-vdW-DF2 relaxed the crystal, with its cell and in its starting symmetry unless a mode at Γ proved clearly unstable, and the free molecule. r²SCAN-D4, r²SCAN+rVV10 and, in all but the dearest crystals, PBE0-D4 are single points on those structures. The compound is taken to stay this crystal and to evaporate whole: melting, other crystal forms, the loss of a ligand and decomposition weren't calculated, so a value doesn't show that it can be sublimed. Each molecule is in a cube that keeps it over 9 Å from its images, with a dipole correction. The crystal's k-mesh is 3×2×1 for its energies, in a primitive cell of 6.0×7.4×20.6 Å, and repeats over at least 10.5 Å for its relaxation. PBE0's exact exchange is cut off at 7 Å in both phases. No larger or smaller molecule was tried in the vapour. Its vibrations weren't calculated, so it has no vapour pressure, and the crystal's stability is untested.", "known_errors": ["In a check against measurements, rev-vdW-DF2 met our marks for enthalpies and temperatures, but missed our mark for changes between like compounds. They're mostly halides, carbonyls, cyclopentadienyls and β-diketonates, with no amide or alkoxide. Some vibrations, single points and gases' shapes were redone after its first scores.", "On 69 measured crystals the enthalpy's mean error was 13% in rev-vdW-DF2, 13% in r²SCAN-D4, 19% in r²SCAN+rVV10 and 11% in PBE0-D4, with biases of +8%, +3%, +17% and +3%. Part of that is the measurements', as two of one compound differ by 13% on average, in the 39 that have several. In rev-vdW-DF2 the change between 92 like pairs was off by 14 kJ/mol (81% of its mean size), with the right sign in 40 of the 53 changes of 10 kJ/mol or more.", "On 29, the kelvins at which a measured pressure is reached were off by 8%, 12%, 8% and 12%, in that order of methods, and the pressures by a mean 1.0, 1.6, 1.0 and 1.7 powers of ten. For the 16 metal-organics, hypothetical packings included, log10 of the calculated pressure over the measured one averaged +1.2, +1.9, +0.1 and +2.4, and 9 M(acac)3's entropies of sublimation were 12 to 20% too high, which r²SCAN+rVV10's high enthalpies offset.", "Hypothetical packings were off by 24% in 25 enthalpies and 15% in 6 temperatures, in rev-vdW-DF2. The worst temperature, ZrBr4's, was off by -44%.", "A second DFT program, our DFT code, repeated 44 early crystals' static energies on the same structures. It differed by a mean 1.5% in r²SCAN+rVV10, but was always lower in rev-vdW-DF2: by 4 to 7% for compounds with carbon, and by up to 18% for halides.", "In small crystals, 680 eV (six tested) or finer grids (five) moved the static energies by 0.6% at most. Another 3 Å on the least vacuum and the mesh's least repeat (eleven) moved them by up to 0.3%, or 2% in SbI3. A larger cell for the vibrations moved six crystals' entropies by up to 1.6%, and their lowest optical modes by up to 7%, but in 39 whose first cell had forces of over 0.04 eV/Å it moved the entropy by up to 6%, and in 17 of those a low mode by 10 to 58%. ", "For a random 30 early molecules of over 35 atoms, a longer search of the gas's shapes, from another seed, gained at most 0.6 kJ/mol (0.3% of the static energy). "], "spin": {"net_unpaired_electrons": "0", "about": "No other spin of the crystal's own molecule was calculated."}, "sublimation": [{"change": "Fe(C10H16N)2, crystal → Fe(C10H16N)2, gas", "static_energy_kJ_per_mol": {"rev-vdW-DF2": 135.6, "r²SCAN-D4": 120.2, "r²SCAN+rVV10": 142.0, "PBE0-D4": 113.2, "range": "28.8 kJ/mol, 23% of their mean size"}, "enthalpy_at_298_K_kJ_per_mol_guessed_as_2RT_less": {"rev-vdW-DF2": 130.7, "r²SCAN-D4": 115.3, "r²SCAN+rVV10": 137.1, "PBE0-D4": 108.2, "range": "28.9 kJ/mol, 24% of their mean size"}}], "parts_of_the_first_static_energy_kJ_per_mol": {"parting_the_rigid_molecules_in_rev-vdW-DF2": 142.2, "their_relaxing_in_the_gas_in_rev-vdW-DF2": -6.6, "the_D4_term_of_r²SCAN-D4": 80.5, "the_D4_term_of_PBE0-D4": 127.3}, "in_rev-vdW-DF2": {"mean_bonds_Å": {"measured": {"Fe–C": 2.051}, "relaxed_crystal": {"Fe–C": 2.041}, "gas": {"Fe–C": 2.041}}, "crystal": {"density_g_per_cm3": 1.29, "short_contacts_between_molecules_Å": {"H···H": 2.04, "C···H": 2.74, "C···C": 3.47}, "space_group": "P2_1", "hall_symbol": "P 2yb", "cell_Å_and_degrees": [6.036, 7.421, 20.6, 90.0, 96.215, 90.0], "fractional_sites": "Fe 0.0074 0.0856 0.2514; N 0.1681 0.3076 0.1082; N 0.7158 0.8745 0.3726; C 0.0913 0.5879 0.0519; C 0.3875 0.3820 0.0178; C 0.4543 0.5548 0.1225; C 0.4864 0.6115 0.3759; C 0.8806 0.5941 0.4275; C 0.6001 0.7841 0.4786; C 0.3067 0.1594 0.1360; C 0.8957 0.9973 0.3964; C 0.2776 0.4561 0.0760; C 0.6753 0.7174 0.4141; C 0.8661 0.8690 0.2009; C 0.0592 0.8157 0.2433; C 0.1184 0.3328 0.2820; C 0.8844 0.3396 0.2602; C 0.9337 0.0017 0.1566; C 0.2458 0.9169 0.2253; C 0.1504 0.2048 0.3343; C 0.7726 0.2157 0.2990; C 0.1688 0.0317 0.1713; C 0.9368 0.1324 0.3451; H 0.0826 0.3605 0.1442; H 0.7484 0.8287 0.3276; H 0.1567 0.7038 0.0265; H 0.0092 0.6406 0.0934; H 0.9649 0.5200 0.0177; H 0.5305 0.2944 0.0340; H 0.4518 0.4940 0.9902; H 0.2667 0.3050 0.9849; H 0.3818 0.6024 0.1663; H 0.5199 0.6730 0.0983; H 0.5968 0.4657 0.1375; H 0.3360 0.6960 0.3674; H 0.4455 0.4891 0.4024; H 0.5358 0.5692 0.3281; H 0.9352 0.5435 0.3815; H 0.8408 0.4760 0.4567; H 0.0216 0.6650 0.4549; H 0.7341 0.8569 0.5084; H 0.5504 0.6696 0.5079; H 0.4558 0.8750 0.4688; H 0.4544 0.2015 0.1698; H 0.3730 0.0854 0.0955; H 0.8464 0.0695 0.4396; H 0.0566 0.9290 0.4126; H 0.6975 0.8181 0.2020; H 0.0636 0.7176 0.2828; H 0.2488 0.4088 0.2615; H 0.8060 0.4237 0.2209; H 0.8272 0.0714 0.1186; H 0.4140 0.9132 0.2505; H 0.3094 0.1630 0.3602; H 0.5948 0.1866 0.2940"}, "gas": {"Fe(C10H16N)2": {"search": "The learned potential OrbMol-v2 relaxed 48 shaken starts, with any groups turned, and no other isomer tried. DFT relaxed the shape that it has in the crystal's start, and the potential's lowest. The second ended lower, by 3.8 kJ/mol. One ring was then turned halfway to its next atom and it was relaxed again, which gained under 0.3 kJ/mol, if anything.", "ligand_atoms_at_bonding_distance": "Fe has 10 C", "dipole_D": 0.42, "structure_Å": "Fe -0.957 -1.164 1.053; N -0.722 0.861 -1.983; N 2.080 0.793 0.487; C -0.462 -0.358 -4.170; C 0.951 1.612 -3.550; C -1.474 1.945 -4.061; C 4.379 1.590 0.863; C 2.743 2.883 -0.517; C 2.462 2.792 1.968; C -2.015 0.291 -1.612; C 2.077 -0.216 1.544; C -0.447 0.996 -3.433; C 2.908 1.999 0.723; C -1.930 0.233 2.172; C -2.786 -0.880 1.889; C -0.429 -3.033 1.651; C -0.257 -2.893 0.236; C -1.521 0.804 0.923; C -2.895 -1.000 0.466; C 0.390 -2.048 2.292; C 0.677 -1.831 0.006; C -2.112 0.039 -0.139; C 1.077 -1.299 1.279; H 0.015 0.285 -1.561; H 1.112 1.086 0.320; H -0.214 -0.227 -5.235; H -1.449 -0.843 -4.119; H 0.283 -1.045 -3.732; H 0.972 2.606 -3.080; H 1.246 1.711 -4.606; H 1.699 0.980 -3.043; H -2.484 1.506 -4.078; H -1.194 2.169 -5.101; H -1.514 2.890 -3.497; H 4.563 1.023 1.789; H 5.019 2.485 0.890; H 4.684 0.967 0.007; H 3.109 2.359 -1.412; H 3.303 3.824 -0.402; H 1.681 3.133 -0.679; H 1.407 3.101 1.871; H 3.070 3.702 2.090; H 2.564 2.201 2.890; H -2.256 -0.661 -2.136; H -2.806 1.010 -1.897; H 3.083 -0.672 1.592; H 1.872 0.194 2.558; H -1.627 0.573 3.160; H -3.243 -1.539 2.625; H -1.093 -3.737 2.149; H -0.761 -3.478 -0.532; H -0.886 1.678 0.791; H -3.452 -1.765 -0.073; H 0.463 -1.873 3.364; H 1.041 -1.490 -0.961"}}}, "run_times": ["r²SCAN single point on a molecule, to choose its spin, in VASP (55 atoms): 109 s on 16 vCPUs (AMD EPYC).", "rev-vdW-DF2 relaxation of a crystal and its cell in VASP (110 atoms): 704 s on 16 vCPUs (AMD EPYC).", "single points on a crystal, up to r²SCAN+rVV10, in VASP (110 atoms): 498 s on 16 vCPUs (AMD EPYC).", "single points on a crystal, up to PBE0, in VASP (110 atoms): 2,120 s on 16 vCPUs (Intel Xeon).", "rev-vdW-DF2 single point on a molecule in its crystal's shape, in VASP (55 atoms): 201 s on 16 vCPUs (AMD EPYC).", "a search of a molecule's shapes, with the learned potential OrbMol-v2 (55 atoms): 646 s on 8 vCPUs (AMD EPYC).", "rev-vdW-DF2 relaxation of a molecule in VASP, 3 runs (55 atoms): 1,187 to 1,637 s each on 16 vCPUs (AMD EPYC, Intel Xeon).", "single points on a molecule, up to r²SCAN+rVV10, in VASP (55 atoms): 562 s on 16 vCPUs (Intel Xeon).", "single points on a molecule, up to PBE0, in VASP (55 atoms): 569 s on 16 vCPUs (AMD EPYC)."]}